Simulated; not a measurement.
{"formula": "Hg5Sb2Br5", "space_group": "P-1", "property": "Bader charges", "method": {"name": "r²SCAN+rVV10, with Bader's analysis of the density", "program": "our DFT code", "known_error": "In our tests on over 100 crystals, our DFT code's and VASP's mean charges of an element differed by 0.01 e in the median, and by about 0.3 e at most, in perchlorates, where our DFT code's match a calculation with all the electrons."}, "notes": ["Sites are numbered by element in the order of the structure's list, and are given only where an element's atoms differ by 0.05 e or more.", "A Bader charge is not an oxidation state: in a salt it's usually smaller, and in an alloy it also counts how the atoms share the space.", "Our own script averages the atoms' charges, and gives any maximum of the density on a bond between two like atoms of a non-metal or metalloid to those atoms.", "Electrons between the atoms, as in an electride, count as an atom's unless the density has a maximum there.", "The values leave out spin–orbit coupling."], "caution": "The crystal's structure or ground state is in some doubt; see the notes after the results.", "structure": {"cell": {"a": 6.325, "b": 6.709, "c": 9.588, "alpha": 66.56, "beta": 79.65, "gamma": 76.77}, "sites": [["Hg", "1a", 0, 0, 0], ["Hg", "2i", 0.0447, 0.4736, 0.3595], ["Hg", "2i", 0.3841, 0.929, 0.3181], ["Sb", "2i", 0.1149, 0.2597, 0.1314], ["Br", "1h", 0.5, 0.5, 0.5], ["Br", "2i", 0.2257, 0.9683, 0.6365], ["Br", "2i", 0.4501, 0.3284, -0.0864]], "relaxed_in": "r²SCAN+rVV10", "starting_structure": "a calculated one from the Alexandria database"}, "values": {"mean_charges_e": {"Hg": 0.21, "Sb": 0.75, "Br": -0.51}, "charges_of_unlike_sites_e": {"Hg1": 0.08, "Hg2": 0.15, "Hg3": 0.33, "Br1": -0.45, "Br2": -0.53, "Br3": -0.52}, "mean_basin_volumes_Å3": {"Hg": 29.2, "Sb": 25.4, "Br": 32.9}}, "ground_state": {"method": "r²SCAN+rVV10", "program": "our DFT code", "energy_above_hull_meV_per_atom": 112, "magnetic_order": "none"}, "notes_on_the_results": {"notes": ["The remaining notes are on the crystal's structure and ground state.", "The crystal's relaxation moved far from the starting structure."]}, "run_times": {"this_property": ["Our DFT code, r²SCAN+rVV10 single point with Bader charges (12 atoms, 270 k-points): 84 s on 16 vCPUs (Intel Xeon)."]}}